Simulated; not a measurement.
{"formula": "K2Mo2O7", "space_group": "P-1", "property": "the electronic and static permittivities, Born charges and optical vibrations at Γ", "method": {"name": "the dielectric response, starting from the crystal as relaxed in r²SCAN+rVV10", "program": "our DFT code", "run_in": "r²SCAN+rVV10", "as_run": ["Our DFT code calculated the response to a field by perturbation theory in r²SCAN, and the vibrations at Γ from displacements in r²SCAN+rVV10, for the relaxed crystal."], "by_quantity": ["birefringence: r²SCAN, of the electrons alone, at long wavelengths; in size", "electronic permittivity: r²SCAN", "refractive index: r²SCAN, of the electrons alone, at long wavelengths"], "in_general": "Perturbation theory gives the electronic permittivity and, except in most magnets, the Born charges. Where it can't take the ground state's functional, another stands in. Harmonic vibrations give the ions' part. Against measurements, r²SCAN's electronic permittivity was typically 5% off (HSE06's 2%), at worst 31% high or 66% low, and the top frequency 3%. Across 120 crystals, r²SCAN's static permittivity was typically 4% off below 20, and 21% above. Our DFT code gives the electrons' response and force constants. A repeat uses VASP. Our own scripts take slopes where runs give only forces or Berry phases, impose symmetry and sum rules, find the modes, and apply Gonze and Lee's formulas."}, "notes": ["Our DFT code calculated the response to a field by perturbation theory in r²SCAN, and the vibrations at Γ from displacements in r²SCAN+rVV10, for the relaxed crystal."], "structure": {"cell": {"a": 6.908, "b": 7.18, "c": 7.478, "alpha": 82.66, "beta": 67.59, "gamma": 85.27}, "sites": [["K", "2i", 0.1925, 0.3362, 0.3499], ["K", "2i", 0.2672, 0.8809, 0.0643], ["Mo", "2i", 0.2443, 0.4156, 0.8177], ["Mo", "2i", 0.3266, 0.8489, 0.5526], ["O", "2i", 0.0245, 0.5856, 0.1391], ["O", "2i", 0.1106, 0.9627, 0.7104], ["O", "2i", 0.2175, 0.7038, 0.4489], ["O", "2i", 0.3202, 0.2692, 0.9863], ["O", "2i", 0.3524, 0.6518, 0.7664], ["O", "2i", 0.3714, 0.3152, 0.5993], ["O", "2i", 0.4463, 0.03, 0.3547]], "relaxed_in": "r²SCAN+rVV10", "starting_structure": "a measured one from the Crystallography Open Database"}, "values": {"electronic_permittivity": "3.25 (in r²SCAN)", "static_permittivity": 10.6, "refractive_index": "1.803 (in r²SCAN)", "birefringence": "0.229 (in r²SCAN)", "lowest_optical_vibration_at_Γ_in_cm⁻¹": 48, "highest_vibration_at_Γ_without_the_longitudinal_shift_in_cm⁻¹": 953, "highest_vibration_at_Γ_with_the_longitudinal_shift_in_cm⁻¹": 961}, "notes_on_the_results": {"notes": ["Electronic permittivity ε∞, with the ions held: principal values of 2.81, 3.32 and 3.62, with a mean of 3.25. Well below the gap and above the vibrations, the mean gives a refractive index of 1.803, and the birefringence is 0.229.", "Born charges in e, as means over directions, with their range over an element's sites: K +1.29 to +1.36, Mo +4.28 to +5.01, O −2.15 to −1.45.", "Static permittivity, with the ions free and the cell held: principal values of 6.14, 11.4 and 14.3, with a mean of 10.6. Of the 7.38 that the ions add to the mean, 1.39 comes from the vibration at 109 cm⁻¹ (kinetic energy 45% K, 44% O and 11% Mo), 1.15 from that at 92 cm⁻¹ (67% K and 23% O) and 0.84 from that at 172 cm⁻¹ (72% O, 17% Mo and 12% K). The lowest vibration that adds 0.1 or more is at 81 cm⁻¹ (61% K and 29% O), and adds 0.36. The polar vibrations' mean frequency, weighted by what each adds and taken over inverse squares, is 126 cm⁻¹.", "Optical vibrations at Γ, without the longitudinal shift, run from 48 to 953 cm⁻¹, and number 63. The lowest one's kinetic energy is 40% O, 37% K and 23% Mo, and the highest one's 91% O. With the field that a long polar wave brings, the highest frequency in any direction is 961 cm⁻¹."]}, "run_times": {"this_calculation": ["Our DFT code, r²SCAN+rVV10 finite-difference Γ-point phonons with their ground state (22 atoms, 36 k-points): 3.3 min on 16 vCPUs (AMD EPYC).", "Our DFT code, r²SCAN DFPT permittivity and Born charges with their ground state (22 atoms, 36 k-points, further k-points of its own for the field's response): 19 s on 16 vCPUs (Intel Xeon).", "Together these used 58 vCPU-minutes."]}}